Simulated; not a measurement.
{"formula": "SrIrCu2", "space_group": "R3m", "property": "plasma frequency and Fermi velocity", "method": {"name": "r²SCAN", "program": "The DFT code and BoltzTraP2 26.3.1", "known_error": "In our tests on 28 metals, its plasma frequencies missed the measured ones by 13% in the median and were mostly too high, most of all in the magnets Fe and FeSn, at 1.7 and 2.6 times the measured."}, "notes": ["BoltzTraP2 interpolated the bands from 264 irreducible k-points. The sums over the Fermi surface are at 300 K, without spin–orbit coupling. The plasma frequency is Drude's, unscreened. All electrons are taken to have one mean free path λ, which isn't calculated. Correlations that make electrons heavier are left out."], "structure": {"cell": {"a": 4.268, "c": 15.598}, "sites": [["Sr", "3a", 0, 0, 0], ["Ir", "3a", 0, 0, 0.1876], ["Cu", "3a", 0, 0, 0.5095], ["Cu", "3a", 0, 0, 0.8173]], "relaxed_in": "r²SCAN", "starting_structure": "a calculated one from the Alexandria database"}, "values": {"plasma_frequency_eV": 4.15, "rms_fermi_velocity_1e5_m_per_s": 5.64, "resistivity_times_mean_free_path_1e-16_ohm_m2": 16.9, "lowest_plasma_frequency_eV": 2.66, "highest_plasma_frequency_eV": 4.73, "resistivity_times_mean_free_path_along_best_axis_1e-16_ohm_m2": 12.7, "resistivity_times_mean_free_path_along_worst_axis_1e-16_ohm_m2": 49.2}, "ground_state": {"method": "r²SCAN", "program": "dft", "energy_above_hull_meV_per_atom": 89, "magnetic_order": "none"}, "notes_on_the_results": {"notes": ["The plasma frequency is 4.73 eV in the ab plane and 2.66 along c, with a root mean square of 4.15. On their own k-mesh, these sums have 0.43 states per eV and atom at the Fermi level.", "The resistivity times λ is 12.7 × 10⁻¹⁶ Ω m² in the ab plane and 49.2 along c, with a harmonic mean of 16.9.", "The remaining notes are on the crystal's structure and ground state.", "Spin–orbit coupling takes the ground state's density of states at the Fermi level from 0.43 to 0.53 per eV per atom."]}, "run_times": {"this_property": ["r²SCAN single point with band energies, 3 runs (4 atoms, 675 k-points): from 28 s (bands at 133 k-points) to 53 s (bands at 320 k-points) on 4 vCPUs (Intel Xeon), summing to 2.0 min.", "BoltzTraP2, band interpolation and Boltzmann transport, 2 runs (4 atoms, 3 bands): 5 s (133 irreducible k-points) and 5 s (264 irreducible k-points) on 4 vCPUs (AMD EPYC).", "Together these used 8.9 vCPU-minutes."]}}